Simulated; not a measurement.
{"formula": "Rb3LaCe2Te6", "space_group": "C2/m", "property": "band gap", "method": {"name": "HSE06, without phonons or spin–orbit coupling", "program": "dft", "known_error": "We have no test on such magnets, and in our tests on 44 magnetic insulators of 3d metals HSE06 missed the measured gap by 0.7 eV on average."}, "notes": ["Spin–orbit coupling, which is left out, splits a partly filled f shell, and may change this gap markedly.", "Coordinates of k are in the reciprocal axes of the conventional cell.", "The remaining notes are on the crystal's structure and ground state.", "r²SCAN leaves the 4f electron of trivalent Ce at the Fermi level, which can make an insulator a metal. A partly filled 4f shell has several states in r²SCAN, and a calculation can end in one that is up to 0.1 eV per atom above the lowest.", "r²SCAN+rVV10 can choose the wrong magnetic order, or give one to a crystal that really has none."], "values": {"band_gap_eV": 2.26, "gap_type": "indirect", "valence_top_at": "Γ", "conduction_bottom_at": "zone-boundary point k = (0.5, 0.5, −0.5)", "least_direct_gap_eV": 2.64, "least_direct_gap_at": "zone-boundary point k = (0, 1, 0)", "band_gap_with_spin_orbit_eV": null}, "structure": {"cell": {"a": 8.115, "b": 14.056, "c": 8.835, "beta": 107.83}, "sites": [["Rb", "2a", 0, 0, 0], ["Rb", "4g", 0, 0.3339, 0], ["La", "2d", 0, 0.5, 0.5], ["Ce", "4h", 0, 0.1667, 0.5], ["Te", "4i", 0.2339, 0, 0.7086], ["Te", "8j", 0.2374, 0.3322, 0.7088]], "relaxed_in": "r²SCAN+rVV10", "starting_structure": "a calculated one from the Alexandria database"}, "ground_state": {"method": "r²SCAN+rVV10", "program": "dft", "energy_above_hull_meV_per_atom": 0, "band_gap_eV": 1.06, "band_gap_with_spin_orbit_eV": 1.0, "magnetic_order": "antiferromagnetic"}, "notes_on_the_results": {"notes": ["HSE06 with spin–orbit coupling isn't set up here for magnets. The change that the coupling makes in r²SCAN+rVV10 would leave a gap of 2.20 eV, but what it does to this partly filled shell there needn't hold in HSE06."]}, "run_times": {"this_property": ["HSE06 single point with band energies (12 atoms, 18 k-points, bands at 6 k-points, spin-polarised): 15 min on 16 vCPUs (Intel Xeon)."]}}